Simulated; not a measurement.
{"material": "amorphous SiO₂/largely crystalline HfO₂ with an oxide layer of Bi, at 3.6×10¹⁴ cations/cm²", "family": "thinner and thicker dipole layers between amorphous silica and largely crystalline hafnia", "design": {"dopant": "Bi", "codopant": null, "share": 50, "cations": 4}, "added_cations_1e14_per_cm2": {"Bi": 3.63}, "method": "Learned potentials made this structure. NEP89 quenched the two films, and PET-MAD relaxed them, and then, with every mass set to 25 u, melted the middle of the stack at 5000 K, held it at 3200 K for 4.5 ps, cooled it to 1400 K in 9 ps and then to 100 K, and relaxed it. r²SCAN at 500 eV (PAW, Γ point, dipole correction) then relaxed it for up to 12 steps, towards 0.12 eV/Å. Atoms tagged 0 stayed where the potentials put them, and those tagged 2 moved as one body. The undoped stacks' and crystalline oxides' values were calculated beforehand in the DFT code, with the same PAW files. A threshold shift is the vacuum step of a blank, which is the same stack with a layer of HfO₂, less this stack's. The blank's layer has as many cations as this one. What HSE06 adds to the blank is taken from a blank with eight. No cell was tested for whether bonds still join the silica to the hafnia.", "check_against_measurements": "At this dose the method failed its check. With La, Al and Y, mean shifts from the blank were 0.165 V off, where predicting no shift gives 0.166, though the three came out in the measured order. From the stack with no layer, which wasn't the check's zero, they were 0.05 V off. The measured values were interpolated or scaled from other doses, and the other elements and quantities are unchecked at this one. No measured shift was compared for Bi.", "limits": "There is no silicon channel, gate metal or fixed charge, and the layer was put at the interface by hand. The potentials have no explicit long-range electrostatics. PET-MAD's energies favour large dipoles more than r²SCAN's do, so it probably exaggerates differences between layers. The slab's free faces can set its gap. The melt's height is fixed by an assumed volume for each oxide, which the added thickness mostly repeats.", "note": "This is one small glass. Its step scatters from glass to glass by 0.6 to 1.2 V, depending on the layer, so only the mean of many is a prediction. A state's shares are as the DFT code divides it among the atoms, and another division would give other shares.", "zero_of_the_shifts": "The blank only adds HfO₂ to HfO₂, which should shift nothing, yet its vacuum step lies 0.21 ± 0.05 V from that of the stack with no layer, for an unknown cause. So the zero of these shifts is unsure by about that much, and those from the blank were mostly more negative than the measured ones.", "threshold_shift_of_all_cells_V": {"mean": -0.483, "standard_error": 0.069, "cells": 128, "mean_from_the_stack_with_no_layer": -0.269}, "r2SCAN": {"vacuum_step_hafnia_less_silica_eV": 0.346, "slab_gap_eV": 2.462, "highest_filled_state_shares": {"Si": 0.0, "O": 0.94, "Hf": 0.06, "Bi": 0.0}, "lowest_empty_state_shares": {"Si": 0.48, "O": 0.51, "Hf": 0.0, "Bi": 0.0}, "threshold_shift_V": -2.038, "largest_force_left_eV_per_angstrom": 0.112, "dopants": {"Bi": {"effective_coordination_number": 3.99, "oxygen_bond_angstrom": 2.223, "share_of_its_oxygens_on_Si": 0.43, "share_of_its_oxygens_on_Hf": 0.57}}, "Si_O_Si_bridges": 42, "oxygens_on_one_Si": 11, "O_O_bonds": 0}, "structure_from_the_learned_potentials": {"cell_angstrom": [10.5, 10.5, 28.0], "elements": "Si Si O O O Si O Si Si O O Si O O Si O O O O O O Si O O Si Si Si Si O O O Si O O O O Si O Si O O O O O Si O O O Si O O Si O Si O O Si O O O Si O Si O O O O O Si O Si O Hf O Hf O O O O O O O O O Hf Hf Hf Hf O O O O O O O Hf Hf Hf O O O O O Hf Hf O O O O Hf O Hf O O O Hf O Hf Hf O Hf O O Hf O O O O Hf Hf Hf O Hf O O O O O Hf O Hf O O O Bi O O O Bi O Bi O Bi O", "tags": "1101001110111000010010110100001001100010000000110111110001011111001110111111111111212121212221121122212222212222121221221212122121211121211112221111111111", "positions_angstrom": [[8.709, 6.366, 11.892], [5.755, 7.607, 9.483], [6.332, 1.3, 5.143], [9.99, 5.814, 12.619], [5.314, 8.679, 8.35], [4.929, 1.329, 5.997], [4.58, 1.64, 11.81], [7.038, 4.39, 10.029], [1.856, 9.471, 13.274], [9.841, 3.925, 6.87], [5.738, 3.478, 10.173], [10.156, 0.265, 11.802], [1.2, 3.56, 11.422], [1.359, 10.039, 5.39], [8.41, 9.022, 7.337], [3.289, 8.158, 5.57], [5.456, 6.79, 6.366], [7.676, 5.175, 11.23], [3.045, 9.826, 7.583], [9.927, 9.384, 6.908], [4.579, 6.6, 9.942], [8.284, 3.799, 7.332], [3.173, 9.825, 12.354], [0.579, 9.518, 12.27], [10.483, 0.13, 6.035], [6.448, 7.084, 13.791], [7.74, 1.018, 5.917], [6.879, 6.454, 7.061], [4.402, 2.863, 6.077], [0.426, 1.409, 6.905], [0.571, 1.079, 10.688], [3.821, 6.833, 6.349], [3.861, 0.31, 5.306], [7.788, 7.271, 12.866], [7.569, 5.021, 17.103], [8.003, 7.577, 6.732], [0.567, 2.962, 7.296], [3.082, 6.84, 7.827], [1.319, 2.444, 10.241], [7.867, 2.301, 6.904], [8.279, 9.181, 8.929], [9.19, 0.723, 5.164], [6.716, 6.516, 8.68], [3.444, 5.372, 5.722], [4.472, 10.071, 8.356], [1.948, 3.514, 6.722], [9.712, 1.207, 13.0], [4.342, 10.33, 9.972], [2.856, 9.693, 5.952], [3.971, 7.986, 17.143], [5.775, 9.975, 12.365], [3.442, 5.836, 9.041], [6.65, 8.272, 10.624], [8.035, 6.094, 15.981], [8.104, 3.951, 8.924], [0.556, 2.949, 8.914], [3.469, 4.04, 6.672], [2.973, 2.393, 9.926], [7.447, 10.14, 6.699], [1.783, 0.179, 14.385], [4.258, 2.878, 10.846], [2.247, 0.154, 19.056], [2.267, 4.782, 11.576], [9.479, 6.068, 15.318], [3.98, 4.497, 8.177], [5.157, 0.792, 7.53], [2.264, 5.528, 10.098], [8.778, 10.023, 11.253], [4.481, 10.483, 11.623], [7.414, 4.981, 6.636], [8.225, 8.738, 10.453], [9.091, 7.383, 10.677], [7.747, 6.432, 18.786], [1.693, 5.419, 15.668], [7.644, 1.217, 18.689], [5.931, 5.387, 19.026], [9.259, 9.806, 15.341], [2.247, 5.454, 18.451], [9.48, 5.446, 18.814], [3.432, 3.596, 14.973], [3.741, 0.006, 17.011], [9.342, 2.566, 19.215], [2.349, 9.634, 22.848], [7.524, 9.973, 17.424], [2.347, 2.95, 21.323], [2.486, 3.978, 17.048], [5.846, 8.199, 21.329], [0.628, 6.352, 14.261], [4.097, 6.796, 20.843], [5.764, 2.689, 19.263], [9.348, 9.63, 22.853], [7.597, 9.318, 21.036], [2.346, 1.574, 22.795], [9.295, 7.979, 19.182], [0.689, 10.459, 17.042], [4.099, 0.285, 22.42], [2.237, 9.19, 17.641], [0.56, 6.555, 18.787], [2.348, 6.824, 22.798], [0.597, 9.317, 21.033], [0.6, 6.797, 20.842], [5.155, 6.582, 13.032], [0.597, 4.068, 21.03], [5.847, 2.951, 21.323], [7.598, 0.283, 22.421], [2.345, 4.382, 22.849], [7.596, 6.798, 20.842], [2.105, 5.599, 12.936], [4.096, 1.546, 20.839], [7.598, 5.534, 22.422], [0.6, 1.546, 20.837], [9.348, 2.95, 21.323], [5.781, 0.343, 15.533], [5.849, 4.379, 22.852], [5.627, 0.191, 18.811], [4.097, 5.534, 22.424], [7.599, 1.546, 20.838], [5.618, 9.399, 17.298], [0.598, 5.533, 22.421], [9.348, 6.821, 22.796], [0.546, 1.533, 18.662], [4.098, 4.068, 21.035], [2.393, 7.917, 19.227], [9.348, 8.2, 21.327], [9.452, 0.169, 18.744], [4.101, 9.32, 21.032], [9.348, 1.57, 22.791], [4.18, 2.573, 17.151], [2.349, 8.2, 21.326], [3.926, 1.326, 18.791], [0.598, 0.285, 22.419], [4.389, 5.17, 17.037], [4.201, 6.571, 18.623], [0.624, 7.879, 17.237], [5.847, 9.628, 22.857], [7.998, 7.438, 16.941], [9.348, 4.38, 22.85], [2.393, 2.769, 19.155], [5.956, 3.83, 17.641], [1.022, 2.647, 16.973], [9.412, 9.192, 17.345], [5.849, 1.568, 22.79], [7.598, 4.068, 21.033], [5.845, 6.819, 22.798], [3.912, 1.391, 15.22], [5.862, 7.942, 18.941], [3.781, 4.153, 11.69], [7.244, 2.356, 17.159], [7.162, 10.24, 14.046], [6.844, 5.917, 14.883], [3.803, 5.666, 14.656], [1.71, 8.052, 14.053], [10.427, 1.074, 15.101], [6.359, 8.418, 14.73]]}, "structure_after_r2SCAN": {"cell_angstrom": [10.5, 10.5, 28.0], "elements": "Si Si O O O Si O Si Si O O Si O O Si O O O O O O Si O O Si Si Si Si O O O Si O O O O Si O Si O O O O O Si O O O Si O O Si O Si O O Si O O O Si O Si O O O O O Si O Si O Hf O Hf O O O O O O O O O Hf Hf Hf Hf O O O O O O O Hf Hf Hf O O O O O Hf Hf O O O O Hf O Hf O O O Hf O Hf Hf O Hf O O Hf O O O O Hf Hf Hf O Hf O O O O O Hf O Hf O O O Bi O O O Bi O Bi O Bi O", "tags": "1101001110111000010010110100001001100010000000110111110001011111001110111111111111212121212221121122212222212222121221221212122121211121211112221111111111", "positions_angstrom": [[8.754, 6.294, 11.829], [5.758, 7.592, 9.48], [6.332, 1.3, 5.143], [10.02, 5.722, 12.561], [5.314, 8.679, 8.35], [4.929, 1.329, 5.997], [4.414, 1.66, 11.854], [7.07, 4.249, 10.092], [1.966, 9.505, 13.255], [9.841, 3.925, 6.87], [5.775, 3.338, 10.18], [10.243, 0.214, 11.735], [1.273, 3.519, 11.416], [1.359, 10.039, 5.39], [8.41, 9.022, 7.337], [3.289, 8.158, 5.57], [5.456, 6.79, 6.366], [7.688, 5.076, 11.266], [3.045, 9.826, 7.583], [9.927, 9.384, 6.908], [4.563, 6.606, 9.935], [8.284, 3.799, 7.332], [3.336, 9.733, 12.383], [0.717, 9.516, 12.218], [10.483, 0.13, 6.035], [6.541, 7.27, 13.672], [7.74, 1.018, 5.917], [6.879, 6.454, 7.061], [4.402, 2.863, 6.077], [0.426, 1.409, 6.905], [0.637, 1.029, 10.602], [3.821, 6.833, 6.349], [3.861, 0.31, 5.306], [7.89, 7.287, 12.755], [7.643, 5.355, 17.079], [8.003, 7.577, 6.732], [0.567, 2.962, 7.296], [3.082, 6.84, 7.827], [1.356, 2.422, 10.214], [7.867, 2.301, 6.904], [8.279, 9.181, 8.929], [9.19, 0.723, 5.164], [6.716, 6.516, 8.68], [3.444, 5.372, 5.722], [4.472, 10.071, 8.356], [1.948, 3.514, 6.722], [9.778, 1.218, 12.866], [4.326, 10.367, 9.951], [2.856, 9.693, 5.952], [3.993, 8.349, 17.088], [5.963, 10.183, 12.167], [3.433, 5.837, 9.04], [6.666, 8.242, 10.615], [8.068, 6.415, 15.937], [8.104, 3.951, 8.924], [0.556, 2.949, 8.914], [3.469, 4.04, 6.672], [2.991, 2.392, 9.837], [7.447, 10.14, 6.699], [1.87, 0.256, 14.299], [4.237, 2.862, 10.814], [2.248, 0.529, 18.985], [2.282, 4.803, 11.534], [9.49, 6.37, 15.222], [3.98, 4.497, 8.177], [5.157, 0.792, 7.53], [2.215, 5.539, 10.047], [8.891, 9.898, 11.239], [4.534, 10.514, 11.599], [7.414, 4.981, 6.636], [8.256, 8.655, 10.437], [9.092, 7.258, 10.553], [7.785, 6.792, 18.74], [1.684, 5.534, 15.582], [7.667, 1.613, 18.62], [5.951, 5.783, 18.942], [9.281, 10.13, 15.254], [2.26, 5.825, 18.382], [9.513, 5.82, 18.796], [3.734, 3.95, 14.838], [3.773, 0.38, 16.985], [9.361, 2.943, 19.119], [2.37, 10.038, 22.78], [7.538, 10.349, 17.347], [2.368, 3.354, 21.255], [2.527, 4.301, 17.054], [5.867, 8.602, 21.26], [0.662, 6.424, 14.172], [4.118, 7.199, 20.774], [5.802, 3.089, 19.187], [9.369, 10.034, 22.785], [7.617, 9.721, 20.968], [2.367, 1.977, 22.727], [9.306, 8.36, 19.101], [0.701, 10.803, 16.94], [4.12, 0.688, 22.352], [2.256, 9.551, 17.574], [0.586, 6.934, 18.737], [2.368, 7.228, 22.73], [0.618, 9.721, 20.965], [0.621, 7.2, 20.774], [5.24, 6.719, 12.952], [0.618, 4.471, 20.962], [5.868, 3.354, 21.255], [7.619, 0.687, 22.353], [2.366, 4.786, 22.781], [7.616, 7.201, 20.774], [2.143, 5.677, 12.85], [4.117, 1.95, 20.771], [7.618, 5.937, 22.354], [0.62, 1.949, 20.769], [9.368, 3.353, 21.254], [5.76, 0.562, 15.402], [5.869, 4.782, 22.784], [5.655, 0.588, 18.784], [4.118, 5.938, 22.356], [7.619, 1.949, 20.77], [5.643, 9.771, 17.319], [0.619, 5.937, 22.352], [9.368, 7.224, 22.728], [0.548, 1.898, 18.589], [4.118, 4.472, 20.967], [2.408, 8.294, 19.158], [9.368, 8.603, 21.259], [9.475, 0.536, 18.662], [4.121, 9.724, 20.963], [9.368, 1.973, 22.723], [4.218, 2.922, 17.086], [2.369, 8.604, 21.258], [3.934, 1.697, 18.744], [0.619, 0.688, 22.351], [4.392, 5.533, 16.979], [4.219, 6.945, 18.567], [0.646, 8.237, 17.175], [5.868, 10.032, 22.789], [8.026, 7.781, 16.862], [9.369, 4.784, 22.782], [2.43, 3.167, 19.068], [5.982, 4.202, 17.561], [1.099, 2.932, 16.881], [9.418, 9.546, 17.282], [5.869, 1.972, 22.722], [7.619, 4.472, 20.965], [5.865, 7.223, 22.73], [3.974, 1.722, 15.18], [5.874, 8.337, 18.893], [3.817, 4.214, 11.553], [7.221, 2.699, 17.06], [7.233, 10.537, 13.955], [6.851, 6.186, 14.873], [3.886, 6.016, 14.613], [1.779, 8.101, 14.048], [10.567, 1.291, 14.968], [6.514, 8.664, 14.493]]}, "run_times": ["melt and quench of 2 cells with the learned potential PET-MAD, 64 runs (154 atoms): 1,754 to 5,091 s each on 4 vCPUs (AMD EPYC, Intel Xeon).", "r²SCAN relaxation, 128 runs (154 atoms): 95 to 1,143 s each on 16 vCPUs (AMD EPYC, Intel Xeon).", "HSE06 single point, 4 runs (154 atoms): 344 to 1,081 s each on 16 vCPUs (AMD EPYC, Intel Xeon)."]}